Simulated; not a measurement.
{"formula": "CrPSe4", "space_group": "C2/m", "property": "band gap and magnetic moments under pressure", "method": {"name": "r²SCAN+rVV10, from cells of slightly less and more volume with the shape and atoms relaxed, at 0 K", "program": "dft", "known_error": "In our tests of r²SCAN on nine mostly stiff crystals without moments, the gap's dE/d ln V was on average 1.0 eV from the measured one and its dE/dP 7 meV per GPa, though a soft crystal's error per GPa can be many times that, and those tests say nothing of a magnet's slopes."}, "notes": ["Its molecules, chains or layers are only weakly bound to one another, so the modulus, and any slope per GPa, is rough.", "The remaining notes are on the crystal's structure and ground state.", "Without a U, the gap in r²SCAN+rVV10 of a compound with moments on an open d shell can be several times too narrow.", "r²SCAN+rVV10 can choose the wrong magnetic order, or give one to a crystal that really has none."], "caution": "Some of these results are doubtful; see the notes after them.", "structure": {"cell": {"a": 11.559, "b": 7.596, "c": 6.42, "beta": 91.39}, "sites": [["Cr", "4g", 0, 0.2457, 0], ["P", "4i", 0.2046, 0, 0.8396], ["Se", "4i", 0.1255, 0, 0.1568], ["Se", "4i", 0.3989, 0, 0.8004], ["Se", "8j", 0.1345, 0.2401, 0.6979]], "relaxed_in": "r²SCAN+rVV10", "starting_structure": "a calculated one, made by putting other elements into a structure from the Materials Project or the Crystallography Open Database and relaxing it with the learned potential PET-OMat"}, "values": {"gap_slope_with_pressure_meV_per_GPa": -33.6, "gap_slope_with_log_volume_eV": 0.82, "least_direct_gap_slope_with_log_volume_eV": 0.82, "log_moment_slope_with_log_volume": 0.17, "hydrostatic_bulk_modulus_GPa": 24.5}, "ground_state": {"method": "r²SCAN+rVV10", "program": "dft", "energy_above_hull_meV_per_atom": 0, "band_gap_eV": 0.64, "magnetic_order": "antiferromagnetic"}, "notes_on_the_results": {"notes": ["With 2% less and more volume (steps of 0.02 in ln V), and the shape and atoms relaxed, in the same magnetic order, the pressure changes by +0.54 and −0.44 GPa, which is a bulk modulus of 24.5 GPa. Each 1% of volume changes a by 0.08%, b by 0.18% and c by 0.74%, and the angles too.", "The r²SCAN+rVV10 gap changes by −16 meV when squeezed and by +17 meV when stretched, so dE/d ln V is 0.82 eV and dE/dP is −33.6 meV per GPa.", "The gap stays direct, so the least direct gap has nearly the same slope.", "The integral of the spin density's size, which is 0.61 μB per atom, changes by −0.36% when squeezed and by +0.34% when stretched, so d ln m/d ln V is 0.17.", "A slope of under 1 eV in the volume is within the method's error, so even its sign is unsure."]}, "run_times": {"this_property": ["r²SCAN+rVV10 relaxation in a fixed cell, 7 runs (24 atoms, 75 k-points, spin-polarised): from 26 s (1 step) to 89 s (6 steps) on 16 vCPUs (AMD EPYC), summing to 7.2 min.", "r²SCAN+rVV10 single point with band energies, 3 runs (24 atoms, 75 k-points, bands at 43 k-points, spin-polarised): 39 to 51 s each on 16 vCPUs (AMD EPYC), summing to 2.3 min.", "Together these used 2.5 vCPU-hours."]}}